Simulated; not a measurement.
{"formula": "Gd6NpO12", "space_group": "R-3", "property": "magnetic ground state among collinear orders", "method": {"name": "r²SCAN", "program": "dft", "known_error": "On compounds of Ce, Yb and the actinides in our tests, it told rightly whether a magnet has a net moment or is an antiferromagnet in 29 of 41, and gave moments to 30 of 43 that have no magnetic order."}, "notes": ["The moments are spins alone, and a site's is that within a sphere whose radius is about 0.4 of its atom's shortest bond.", "A label such as O2 counts that element's sites, in the structure's order.", "The values with spin–orbit coupling rest on a further run, with no atom moved and the spins started along c. All the others leave it out. A small change in an actinide's spin doesn't show that the coupling matters little.", "A partly filled 5f shell has several states in r²SCAN, and a calculation can end in one that is up to 0.1 eV per atom above the lowest, with another gap and another ranking of the magnetic orders.", "The moments on neptunium are the spins alone, without the orbital moment, which opposes the spin and is usually as large or larger. The real moments on neptunium, and their order, may be quite different, or they may vanish.", "r²SCAN puts the filled 5f levels of neptunium too high and the empty ones too low, so the real gap may be much wider than r²SCAN's, as it was by 1.5 to 2 eV in our tests of three dioxides.", "With spin–orbit coupling a gap in r²SCAN is usually too narrow, so it needn't be nearer the real one than the gap without."], "caution": "Some of these results are doubtful; see the notes after them.", "values": {"magnetic_order": "ferrimagnetic", "kind_of_order_is_decided_in_this_method": false, "net_moment_μB_per_formula_unit": 1.0, "magnetisation_T": 0.042, "site_moments_μB": {"Gd": [6.84, -6.84], "Np": 1.03, "O2": -0.04}, "with_spin_orbit": {"sizes_of_spin_moments_μB": {"Gd": 6.81, "Np": 0.94}, "net_spin_moment_μB_per_formula_unit": 0.94}, "without_it_on_the_same_k_points": {"sizes_of_spin_moments_μB": {"Gd": 6.84, "Np": 1.03}, "net_spin_moment_μB_per_formula_unit": 1.0}, "list_of_orders": [{"order": "the ground state's order (spins opposed in none of the Np–Np pairs at 6.61 Å, all of the Gd–Gd pairs at 3.61 Å, all at 3.65 Å and none at 3.68 Å)", "energy_meV_per_magnetic_atom": -3.1}, {"order": "spins opposed in all of the Np–Np pairs at 6.61 Å, none of the Gd–Gd pairs at 3.61 Å, all at 3.65 Å and all at 3.68 Å", "energy_meV_per_magnetic_atom": -2.7}, {"order": "spins opposed in none of the Np–Np pairs at 6.61 Å, 2/3 of the Gd–Gd pairs at 3.61 Å, 2/3 at 3.65 Å and 1/3 at 3.68 Å", "energy_meV_per_magnetic_atom": -2.6}, {"order": "parallel spins", "energy_meV_per_magnetic_atom": 0}, {"order": "Gd opposed to Np", "energy_meV_per_magnetic_atom": 1.5}]}, "structure": {"cell": {"a": 10.044, "c": 9.53}, "sites": [["Gd", "18f", 0.0406, 0.2529, 0.6428], ["Np", "3a", 0, 0, 0], ["O", "18f", 0.0324, 0.2223, 0.3997], ["O", "18f", 0.0388, 0.1936, 0.8887]], "relaxed_in": "r²SCAN", "starting_structure": "a guess, made by putting other elements into another crystal's structure, and relaxing or resizing it with learned potentials"}, "ground_state": {"method": "r²SCAN", "program": "dft", "energy_above_hull_meV_per_atom": 0}, "notes_on_the_results": {"notes": ["By their coarse meshes of k-points, the list's energies can be several meV off.", "The magnetic order is undecided, since the lowest states are too close to rank with confidence. One of them has opposed spins and no net moment, and the values are for another. Gd spins are opposed in all of the Gd–Gd pairs at 3.61 Å and in all at 3.65 Å.", "This is the lowest state found from 17 collinear starts. The list's distances and energies, per Gd or Np atom, are from rougher runs with fewer k-points, on the structure relaxed from parallel spins. With the full k-points, and relaxed only where that promised a gain, this state lies 3.1 meV per Gd or Np atom below parallel spins. Relaxing this order promised next to no gain, so its structure is the one to which the parallel start relaxed. The list leaves out further states, from −2.6 up."]}}